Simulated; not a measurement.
{"formula": "HgCd3Te4", "space_group": "I-42m", "property": "self-trapping of a carrier as a small polaron", "of": {"carrier": "electron"}, "method": {"name": "r²SCAN+rVV10 supercell at one k-point, searched from several distortions in PBEsol, with the carrier's self-interaction avoided by taking its energy from an orbital of the distorted, neutral cell and its forces from a run with a twentieth of it", "program": "VASP 6.6.1, with our DFT code for the permittivities", "known_error": "In 34 cases in oxides and halides, of which only three were free holes, it agreed with measurement on whether a carrier traps itself."}, "notes": ["A starting distortion around a single atom was calculated for Hg and Cd, and for no other element.", "The values leave out spin–orbit coupling.", "The remaining notes are on the crystal's structure and ground state.", "Without spin–orbit coupling, a narrow gap in r²SCAN+rVV10 of a compound of Sb, Te, Hg or Tl can be too wide as well as too narrow.", "With spin–orbit coupling a gap in r²SCAN+rVV10 is usually too narrow, so it needn't be nearer the real one than the gap without."], "caution": "Some of these results are doubtful; see the notes after them.", "values": {"trapping_energy_eV": 0.0}, "structure": {"cell": {"a": 6.518, "c": 13.042}, "sites": [["Hg", "2a", 0, 0, 0], ["Cd", "2b", 0, 0, 0.5], ["Cd", "4d", 0, 0.5, 0.25], ["Te", "8i", 0.2494, 0.2494, 0.3747]], "relaxed_in": "r²SCAN+rVV10", "starting_structure": "a calculated one from the Alexandria database"}, "ground_state": {"method": "r²SCAN+rVV10", "program": "our DFT code", "energy_above_hull_meV_per_atom": 3, "magnetic_order": "none"}, "notes_on_the_results": {"notes": ["The supercell has 48 atoms, and its images lie 12.2 Å apart. In that cell, at one mean-value k-point, away from Γ, VASP relaxed three starting distortions with PBEsol, in which none bound the electron, and then the likeliest of them with r²SCAN+rVV10. In r²SCAN+rVV10, at that k-point, the undistorted cell's lowest empty orbital is 43% on Te, 33% on Hg and 23% on Cd, counting only what lies within spheres about the atoms, which would miss much of it if it is s-like.", "No self-trapped electron was found. From the likeliest starting structure it spread too far to count as localised in both functionals, even when the forces that it exerts on the atoms were artificially increased. So the trapping energy is given as 0. A large polaron, wider than the cell, isn't ruled out.", "Another form of this crystal is 1 meV per atom lower, so this one may be unstable to a distortion that this supercell can't hold."]}, "run_times": {"this_property": ["Our DFT code, r²SCAN single point, 2 runs (8 atoms): 5 s (32 k-points) and 15 s (147 k-points) on 4 vCPUs (Intel Xeon 6975P-C).", "Our DFT code, r²SCAN single point with band energies, 2 runs (8 atoms, 75 k-points): 20 s (bands at 3 k-points) and 22 s (bands at 61 k-points) on 4 vCPUs (AMD EPYC).", "Our DFT code, r²SCAN DFPT Γ-point phonons, permittivity and Born charges with their ground state (8 atoms, 147 k-points, further k-points of its own for the field's response): 69 s on 16 vCPUs (AMD EPYC).", "pydefect, finite-size charge corrections: 4 s on 4 vCPUs (AMD EPYC)."]}}